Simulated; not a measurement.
{"formula": "Ti2Fe2CoRhGa2", "space_group": "P-4m2", "property": "relaxed structure and formation energy", "method": {"name": "r²SCAN", "program": "dft", "known_error": "On magnetic metals in our tests, it missed measured formation enthalpies by 0.08 eV per atom and volumes by 2% on average. Its competing phases and elements may have used one too. Put on one zero, their energies agreed within 0.13 meV per atom in nine of ten, but about one magnetic run in fifty ended in another state."}, "notes": ["A learned potential took the relaxation's first steps, and DFT finished it. No distortion of lower symmetry was looked for, except any that an order of spins or orbitals brings, so the crystal may be unstable against one.", "The hull is built from a list of measured and predicted phases of these elements, in the same method. Most of those were relaxed by a learned potential and then loosely by DFT, which in a few left the potential's cell as it was.", "In our tests the cohesive energies of 22 transition metals missed by 0.4 eV per atom on average, and a compound carries its elements' errors in proportion.", "A label such as Fe1 counts that element's sites, in the structure's order.", "Our list of phases has no other structure of this formula, so none was compared.", "r²SCAN puts the magnetic metals Cr, Fe and Co too low in energy beside many of their compounds, so one that has been made can seem unstable, most of all where that element is among its competing phases. In our tests, the formation energies of CoSb, Co₂P, Zr₂Co, HfCo₂, FeGe, FeSi and Cr₃Si lay about 0.1 to 0.2 eV per atom above measured ones, but those of Pt's alloys with Cr or Fe (CrPt₃, FePt, FePt₃ and Fe₃Pt) lay about as far below."], "caution": "Some of these results are doubtful; see the notes after them.", "values": {"formation_energy_eV_per_atom": -0.467, "energy_above_hull_meV_per_atom": 44, "cohesive_energy_eV_per_atom": 4.79, "band_gap_eV": 0.0, "states_at_fermi_level_per_eV_per_atom": 0.06, "unenhanced_sommerfeld_coefficient_mJ_per_K2_per_mol_of_atoms": 0.13, "density_g_per_cm3": 8.44, "volume_Å3_per_atom": 12.52, "magnetic_order": "antiferromagnetic", "kind_of_order_is_decided_in_this_method": true, "net_moment_μB_per_formula_unit": 0.0, "dimensions_of_bonding": 3, "is_polar": false, "nearest_neighbours_Å": {"Co–Ga": 2.51, "Fe–Ga": 2.51, "Ti–Fe": 2.51, "Ti–Rh": 2.55}, "neighbours": {"Ti": "4 Fe (2 at 2.51 and 2 at 2.55 Å), 2 Co at 2.51 Å, 2 Rh at 2.55 Å and 6 Ga (1 at 2.85, 4 at 2.92 and 1 at 3.01 Å)", "Fe1": "4 Ga at 2.51 Å, 4 Ti at 2.51 Å, 4 Co at 2.92 Å and 2 Rh at 2.93 Å", "Fe2": "4 Ti at 2.55 Å, 4 Ga at 2.56 Å, 4 Rh at 2.92 Å and 2 Co at 2.93 Å", "Co": "4 Ga at 2.51 Å, 4 Ti at 2.51 Å and 6 Fe (4 at 2.92 and 2 at 2.93 Å)", "Rh": "4 Ti at 2.55 Å, 4 Ga at 2.56 Å and 6 Fe (4 at 2.92 and 2 at 2.93 Å)", "Ga": "4 Fe (2 at 2.51 and 2 at 2.56 Å), 2 Co at 2.51 Å, 2 Rh at 2.56 Å and 6 Ti (1 at 2.85, 4 at 2.92 and 1 at 3.01 Å)"}, "lowest_mixture_of_other_formulas": [{"formula": "Ti2Fe3Ga", "space_group": "P6_3/mmc", "share_of_atoms": 0.326, "formation_energy_eV_per_atom": -0.316, "structure_is_by_analogy": true}, {"formula": "Co2TiGa", "space_group": "Fm-3m", "share_of_atoms": 0.25, "formation_energy_eV_per_atom": -0.509, "structure_is_from": "the Materials Project"}, {"formula": "Rh2TiGa", "space_group": "I4/mmm", "share_of_atoms": 0.199, "formation_energy_eV_per_atom": -0.951, "structure_is_from": "OQMD"}, {"formula": "Fe3Ga", "space_group": "Pm-3m", "share_of_atoms": 0.116, "formation_energy_eV_per_atom": -0.126, "structure_is_from": "the Materials Project"}, {"formula": "Ti8Rh7Ga15", "space_group": "Imm2", "share_of_atoms": 0.109, "formation_energy_eV_per_atom": -0.71, "structure_is_by_analogy": true}], "energy_above_that_mixture_meV_per_atom": 44}, "structure": {"cell": {"a": 4.134, "c": 5.857}, "sites": [["Ti", "2g", 0, 0.5, 0.2442], ["Fe", "1a", 0, 0, 0], ["Fe", "1c", 0.5, 0.5, 0.5], ["Co", "1b", 0.5, 0.5, 0], ["Rh", "1d", 0, 0, 0.5], ["Ga", "2g", 0, 0.5, 0.7574]], "relaxed_in": "r²SCAN", "before_relaxation": {"source": "a calculated one from the Open Quantum Materials Database", "space_group": "P-4m2", "cell": {"a": 4.158, "c": 5.885}, "sites": [["Ti", "2g", 0, 0.5, 0.2433], ["Fe", "1a", 0, 0, 0], ["Fe", "1c", 0.5, 0.5, 0.5], ["Co", "1b", 0.5, 0.5, 0], ["Rh", "1d", 0, 0, 0.5], ["Ga", "2g", 0, 0.5, 0.7564]]}}, "notes_on_the_results": {"notes": ["The states at the Fermi level are averaged over about 0.1 eV. Its bands overlap so little that this average may be what gives it most of them, so they and the Sommerfeld coefficient are only rough.", "The formation energy is relative to ω-Ti (lower in r²SCAN than its usual form), ferromagnetic bcc Fe, ferromagnetic fcc Co (lower in r²SCAN than its usual form), fcc Rh and α-Ga.", "DFT often gives a metal weak moments that the real one lacks, so this one's may not be real.", "It has no gap, as the valence and conduction bands overlap, by at least 0.12 eV."]}, "run_times": {"relaxation_and_ground_state": ["The learned potential PET-OMat, first guess at the structure, which DFT may not use (8 atoms): 9 s on 4 vCPUs (AMD EPYC).", "r²SCAN single point, 5 runs (spin-polarised): from 52 s (8 atoms, 392 k-points, light settings) to 4.7 min (16 atoms, 250 k-points, light settings) on 4 vCPUs (AMD EPYC), summing to 10 min.", "r²SCAN single point, 2 runs (spin-polarised): 1.8 min (8 atoms, 864 k-points) and 1.8 min (16 atoms, 245 k-points, light settings) on 16 vCPUs (AMD EPYC).", "r²SCAN relaxation, 6 runs (8 atoms, spin-polarised): from 26 s (392 k-points, 6 steps) to 78 s (360 k-points, 9 steps) on 16 vCPUs, summing to 3.7 min.", "r²SCAN single point, 10 runs: from 12 s (8 atoms, 490 k-points, light settings) to 1.7 min (8 atoms, 864 k-points, spin-polarised) on 4 vCPUs (AMD EPYC), summing to 7.5 min.", "r²SCAN single point, 7 runs (16 atoms, spin-polarised): from 36 s (250 k-points, light settings) to 68 s (432 k-points) on 16 vCPUs, summing to 5.2 min.", "r²SCAN single point, with its SCF unconverged (8 atoms, 864 k-points, spin-polarised): 7.5 min on 4 vCPUs (AMD EPYC).", "r²SCAN single point with band energies, 5 runs (16 atoms, 432 k-points, spin-polarised): from 66 s (bands at 16 k-points) to 2.4 min (bands at 308 k-points) on 16 vCPUs (AMD EPYC), summing to 8.8 min.", "Together these used 7.4 vCPU-hours."]}}